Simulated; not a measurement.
{"material": "I4/mmm TiAl₃(112) on Im-3m Mo(110)", "family": "joints between two conductors", "design": {"substrate": "Mo", "film": "TiAl3", "fit": 1}, "method": "One abrupt interface between two stoichiometric slabs in vacuum, at 0 K, with the film strained to the substrate. Indices are on the axes of each space group's standard setting. Each crystal was relaxed beforehand in r²SCAN+rVV10 in VASP. The learned potential PET-MAD ranked its faces and endings, and with D3 chose the arrangement, and but for magnetic metals and some other magnets set the film's thinning and inner displacements and each slab's far face, which DFT holds as they are. r²SCAN+rVV10 in our DFT code (PAW, 480 eV, dipole correction) relaxed up to 6 Å on each side of the interface, and the same atoms of each slab alone, for up to three pairs of endings. The values are those of the pair with the highest work of separation less the cost of its two cuts, which is the potential's less what the bare slabs gain in DFT.", "check_against_measurements": {"summary": "The works were compared with published values for 30 pairs. The 6 pairs of solid elements, whose values rest on estimated surface energies, were 0.27 J/m² off (root mean square), but the 24 of a metal on a carbide, nitride or boride, mostly measured as liquid drops and then raised by 28% (the median by which the solid metals' calculated surface energies exceed their liquids' measured surface tensions), were 1.3 J/m² too high on average, and their differences hardly beat predicting none (1.15 against 1.26 J/m²). The work functions of 41 faces, nearly all of elements, were 0.31 eV off, and 0.11 eV too low on average. Works between other compounds, and the distance, are unchecked. About a fifth of the library was added after this comparison: most of its magnets, ordered alloys and semimetals, every crystal of over 24 atoms, and those with Pr, Nd or a noble gas.", "properties": {"work of separation": {"bar": "missed, with an error in a change of 1.18 J/m², against a bar of 0.45 and 1.44 for predicting no change", "least_change_taken_as_resolved": "1.45 J/m²"}, "contact potential": {"bar": "missed, with an error in a change of 0.41 eV, against a bar of 0.30 and 0.82 for predicting no change", "least_change_taken_as_resolved": "0.45 eV"}}}, "warnings": ["Nothing tests how far the two crystals would react in time, or whether this interface could be grown. Other faces, endings or oxygen contents can give very different values."], "substrate": {"formula": "Mo", "space_group": "Im-3m", "lattice_lengths_A": [3.149, 3.149, 3.149], "face": "(110)", "cells_in_the_ending": 1, "outer_planes_before_relaxing": "Mo, Mo at 2.2 Å", "bare_work_function_eV": 4.68}, "film": {"formula": "TiAl3", "space_group": "I4/mmm", "lattice_lengths_A": [3.816, 3.816, 8.548], "face": "(112)", "cells_in_the_ending": 1, "outer_planes_before_relaxing": "TiAl₃, TiAl₃ at 2.3 Å", "on_the_relaxed_bare_face": "each element's outermost atom lies at a depth of 0.0 Å for Al and 0.2 Å for Ti", "note": "The lattice lengths are the unstrained crystal's, and the bare levels the strained film's.", "bare_work_function_eV": 4.19}, "fit": "3 cells of TiAl₃(112) on 12 of Mo(110), with [1-10] along [1-1-1], in 84.1 Å² and 144 atoms; the film is strained by +1.7% and +1.1% in the plane and −0.2% along its normal", "values": {"work_of_separation_J_per_m2": 4.69, "shortest_distance_across_A": 2.64, "contact_potential_eV": -0.5}, "standard_errors": {}, "definitions": {"work_of_separation_J_per_m2": "The energy to part the interface into two relaxed slabs, with the film still strained.", "shortest_distance_across_A": "The shortest distance between an atom of the substrate and one of the film.", "contact_potential_eV": "The film's work function less the substrate's, on the bare faces that join."}, "search": ["the learned potential PET-MAD, with D3's dispersion, relaxed 32 placings, and has a work of separation of 4.95 J/m² for this one", "TiAl₃ ends, before relaxing and in one cell of its face, in TiAl₃, TiAl₃ at 2.3 Å"], "other_endings": [], "bonding": "shortest distance across 2.64 Å (Al–Mo, the film's atom first); contacts within 1.17 times their covalent radii and 0.7 Å of both atoms' shortest: Al–Mo 33.3 per nm² at 2.64–3.17 Å, Ti–Mo 11.9 per nm² at 2.66–3.32 Å", "structure": {"cell_A": [[5.454, 0.0, 0.0], [0.0, 15.426, 0.0], [0.0, 0.0, 38.4]], "symbols": "Mo Mo Mo Mo Mo Mo Mo Mo Mo Mo Mo Mo Mo Mo Mo Mo Mo Mo Mo Mo Mo Mo Mo Mo Mo Mo Mo Mo Mo Mo Mo Mo Mo Mo Mo Mo Mo Mo Mo Mo Mo Mo Mo Mo Mo Mo Mo Mo Mo Mo Mo Mo Mo Mo Mo Mo Mo Mo Mo Mo Mo Mo Mo Mo Mo Mo Mo Mo Mo Mo Mo Mo Ti Al Al Al Ti Al Al Al Ti Al Al Al Ti Al Al Al Ti Al Al Al Ti Al Al Al Ti Al Al Al Ti Al Al Al Ti Al Al Al Ti Al Al Al Ti Al Al Al Ti Al Al Al Ti Al Al Al Ti Al Al Al Ti Al Al Al Ti Al Al Al Ti Al Al Al Ti Al Al Al", "substrate_atoms": 72, "positions_from_the_learned_potential_A": [[0.91, 1.29, 6.9], [5.45, 15.43, 9.02], [0.91, 1.29, 11.25], [0.0, 15.42, 13.46], [0.91, 1.28, 15.69], [0.01, 15.4, 17.85], [3.63, 1.29, 6.9], [2.73, 15.43, 9.02], [3.64, 1.29, 11.25], [2.73, 0.0, 13.46], [3.63, 1.29, 15.67], [2.75, 0.01, 17.91], [2.73, 3.86, 6.9], [1.82, 2.57, 9.02], [2.73, 3.86, 11.25], [1.82, 2.58, 13.46], [2.72, 3.85, 15.7], [1.8, 2.54, 17.85], [1.82, 6.43, 6.9], [0.91, 5.14, 9.02], [1.82, 6.43, 11.25], [0.91, 5.15, 13.48], [1.8, 6.43, 15.74], [0.88, 5.13, 17.96], [0.91, 9.0, 6.9], [5.45, 7.71, 9.02], [0.91, 9.0, 11.25], [0.0, 7.7, 13.48], [0.92, 8.99, 15.68], [5.43, 7.76, 17.95], [5.45, 3.86, 6.9], [4.54, 2.57, 9.02], [0.0, 3.86, 11.25], [4.55, 2.58, 13.47], [5.45, 3.86, 15.7], [4.54, 2.53, 17.93], [4.54, 6.43, 6.9], [3.64, 5.14, 9.02], [4.54, 6.43, 11.25], [3.63, 5.15, 13.48], [4.53, 6.43, 15.73], [3.59, 5.08, 17.91], [3.63, 9.0, 6.9], [2.73, 7.71, 9.02], [3.64, 9.0, 11.25], [2.73, 7.71, 13.47], [3.63, 8.99, 15.68], [2.73, 7.76, 17.95], [2.73, 11.57, 6.9], [1.82, 10.28, 9.02], [2.73, 11.57, 11.25], [1.82, 10.28, 13.46], [2.73, 11.58, 15.65], [1.83, 10.33, 17.85], [1.82, 14.14, 6.9], [0.91, 12.85, 9.02], [1.82, 14.14, 11.25], [0.91, 12.86, 13.46], [1.85, 14.13, 15.68], [0.94, 12.88, 17.87], [5.45, 11.57, 6.9], [4.54, 10.28, 9.02], [0.0, 11.57, 11.25], [4.54, 10.28, 13.46], [5.45, 11.58, 15.66], [4.56, 10.31, 17.8], [4.54, 14.14, 6.9], [3.64, 12.85, 9.02], [4.54, 14.14, 11.25], [3.64, 12.86, 13.45], [4.55, 14.15, 15.7], [3.66, 12.84, 17.92], [0.52, 9.42, 31.4], [3.25, 9.19, 31.5], [4.65, 6.78, 31.45], [1.84, 6.78, 31.45], [3.24, 10.85, 29.23], [0.52, 10.87, 29.15], [1.87, 8.29, 29.19], [4.61, 8.29, 29.19], [0.51, 7.19, 26.92], [3.24, 7.19, 26.92], [4.6, 9.76, 26.92], [1.89, 9.76, 26.92], [3.24, 8.65, 24.64], [0.51, 8.65, 24.64], [1.87, 11.22, 24.64], [4.61, 11.22, 24.65], [0.45, 10.13, 22.38], [3.17, 10.12, 22.42], [4.64, 7.57, 22.42], [1.92, 7.55, 22.42], [3.35, 6.4, 20.2], [0.62, 6.55, 20.23], [1.62, 9.02, 20.14], [4.33, 8.99, 20.11], [0.52, 14.56, 31.4], [3.25, 14.33, 31.5], [4.65, 11.92, 31.45], [1.84, 11.92, 31.45], [3.24, 0.56, 29.23], [0.52, 0.59, 29.15], [1.87, 13.43, 29.19], [4.61, 13.43, 29.19], [0.51, 12.33, 26.92], [3.24, 12.33, 26.92], [4.6, 14.9, 26.92], [1.89, 14.9, 26.92], [3.24, 13.79, 24.64], [0.51, 13.8, 24.64], [1.87, 0.94, 24.64], [4.61, 0.94, 24.65], [0.48, 15.27, 22.32], [3.22, 15.24, 22.39], [4.53, 12.68, 22.37], [1.79, 12.7, 22.37], [2.97, 11.51, 20.13], [0.23, 11.48, 19.99], [1.83, 14.17, 20.06], [4.56, 14.15, 20.07], [0.52, 4.28, 31.4], [3.25, 4.05, 31.5], [4.65, 1.64, 31.45], [1.84, 1.63, 31.45], [3.24, 5.7, 29.23], [0.52, 5.73, 29.15], [1.87, 3.14, 29.19], [4.61, 3.14, 29.19], [0.51, 2.04, 26.92], [3.24, 2.05, 26.92], [4.6, 4.62, 26.92], [1.89, 4.62, 26.92], [3.24, 3.51, 24.64], [0.51, 3.51, 24.64], [1.87, 6.08, 24.64], [4.61, 6.08, 24.65], [0.6, 4.99, 22.39], [3.33, 4.94, 22.42], [4.66, 2.42, 22.38], [1.93, 2.42, 22.38], [3.43, 1.29, 20.13], [0.7, 1.42, 20.03], [2.17, 3.92, 20.09], [4.86, 3.98, 20.12]], "relaxed_positions_A": [[0.91, 1.29, 6.9], [5.45, 15.43, 9.02], [0.91, 1.29, 11.25], [-0.0, 15.43, 13.48], [0.91, 1.28, 15.69], [-0.01, 15.41, 17.86], [3.63, 1.29, 6.9], [2.73, 15.43, 9.02], [3.64, 1.29, 11.25], [2.73, 0.0, 13.47], [3.63, 1.29, 15.69], [2.74, 0.0, 17.91], [2.73, 3.86, 6.9], [1.82, 2.57, 9.02], [2.73, 3.86, 11.25], [1.82, 2.58, 13.48], [2.72, 3.85, 15.71], [1.8, 2.54, 17.87], [1.82, 6.43, 6.9], [0.91, 5.14, 9.02], [1.82, 6.43, 11.25], [0.91, 5.15, 13.49], [1.8, 6.43, 15.74], [0.88, 5.13, 17.96], [0.91, 9.0, 6.9], [5.45, 7.71, 9.02], [0.91, 9.0, 11.25], [0.0, 7.71, 13.49], [0.91, 9.0, 15.69], [5.42, 7.74, 17.97], [5.45, 3.86, 6.9], [4.54, 2.57, 9.02], [0.0, 3.86, 11.25], [4.55, 2.57, 13.48], [5.45, 3.86, 15.71], [4.54, 2.54, 17.94], [4.54, 6.43, 6.9], [3.64, 5.14, 9.02], [4.54, 6.43, 11.25], [3.63, 5.15, 13.49], [4.53, 6.44, 15.72], [3.58, 5.07, 17.91], [3.63, 9.0, 6.9], [2.73, 7.71, 9.02], [3.64, 9.0, 11.25], [2.73, 7.71, 13.48], [3.63, 8.99, 15.7], [2.75, 7.77, 17.95], [2.73, 11.57, 6.9], [1.82, 10.28, 9.02], [2.73, 11.57, 11.25], [1.82, 10.28, 13.47], [2.73, 11.58, 15.68], [1.83, 10.32, 17.87], [1.82, 14.14, 6.9], [0.91, 12.85, 9.02], [1.82, 14.14, 11.25], [0.91, 12.86, 13.48], [1.84, 14.14, 15.69], [0.95, 12.88, 17.89], [5.45, 11.57, 6.9], [4.54, 10.28, 9.02], [0.0, 11.57, 11.25], [4.54, 10.28, 13.47], [5.46, 11.58, 15.68], [4.56, 10.31, 17.84], [4.54, 14.14, 6.9], [3.64, 12.85, 9.02], [4.54, 14.14, 11.25], [3.64, 12.85, 13.46], [4.55, 14.14, 15.7], [3.66, 12.85, 17.93], [0.52, 9.4, 31.46], [3.25, 9.17, 31.56], [4.65, 6.76, 31.51], [1.84, 6.76, 31.51], [3.25, 10.83, 29.29], [0.52, 10.86, 29.21], [1.87, 8.27, 29.25], [4.62, 8.27, 29.25], [0.51, 7.17, 26.98], [3.24, 7.17, 26.98], [4.6, 9.74, 26.98], [1.89, 9.74, 26.98], [3.24, 8.63, 24.7], [0.51, 8.64, 24.7], [1.87, 11.2, 24.7], [4.61, 11.21, 24.7], [0.47, 10.11, 22.43], [3.19, 10.11, 22.46], [4.63, 7.55, 22.47], [1.92, 7.55, 22.47], [3.36, 6.4, 20.2], [0.61, 6.56, 20.27], [1.66, 9.02, 20.18], [4.39, 8.99, 20.16], [0.52, 14.54, 31.46], [3.25, 14.31, 31.56], [4.65, 11.9, 31.51], [1.84, 11.9, 31.51], [3.25, 0.54, 29.29], [0.52, 0.57, 29.21], [1.87, 13.41, 29.25], [4.62, 13.41, 29.25], [0.51, 12.31, 26.98], [3.24, 12.31, 26.98], [4.6, 14.88, 26.98], [1.89, 14.88, 26.98], [3.24, 13.78, 24.7], [0.51, 13.78, 24.7], [1.87, 0.92, 24.7], [4.61, 0.92, 24.7], [0.48, 15.25, 22.37], [3.22, 15.23, 22.43], [4.54, 12.66, 22.42], [1.8, 12.68, 22.41], [3.01, 11.49, 20.13], [0.28, 11.49, 20.04], [1.85, 14.15, 20.1], [4.58, 14.15, 20.11], [0.52, 4.26, 31.46], [3.25, 4.03, 31.56], [4.65, 1.62, 31.51], [1.84, 1.62, 31.51], [3.25, 5.69, 29.29], [0.52, 5.71, 29.21], [1.87, 3.13, 29.25], [4.62, 3.13, 29.25], [0.51, 2.03, 26.98], [3.24, 2.03, 26.98], [4.6, 4.6, 26.98], [1.89, 4.6, 26.98], [3.24, 3.49, 24.7], [0.51, 3.49, 24.7], [1.87, 6.06, 24.7], [4.61, 6.06, 24.7], [0.59, 4.97, 22.43], [3.32, 4.94, 22.46], [4.66, 2.4, 22.42], [1.93, 2.41, 22.42], [3.42, 1.29, 20.14], [0.69, 1.4, 20.06], [2.15, 3.92, 20.14], [4.85, 3.98, 20.17]], "largest_force_eV_per_A": 0.053}, "run_times": ["structure search with the learned potential PET-MAD and D3 (144 atoms): 201 s on 16 vCPUs (AMD EPYC).", "r²SCAN+rVV10 relaxation of a slab in our DFT code, 3 runs (72 to 144 atoms): 76 to 378 s each on 16 vCPUs (Intel Xeon).", "r²SCAN+rVV10 single point of a slab in our DFT code, 3 runs (72 to 144 atoms): 32 to 384 s each on 16 vCPUs (AMD EPYC, Intel Xeon)."]}